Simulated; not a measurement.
{"material": "amorphous Sb₃₈Se₅₇S₅", "family": "infrared chalcogenide glasses", "design": {"base": "Se", "second": "S", "second_percent": 5, "third": "Sb", "third_percent": 38, "fourth": null, "fourth_percent": 0}, "nominal_atomic_percent": {"S": 5.0, "Sb": 38.0, "Se": 57.0}, "method": "One cell of this glass. A learned potential (a NEP) made a melt of about 100 atoms at 1400 K. The DFT code then cooled it on r²SCAN+rVV10's own forces, from 1200 to 300 K at 14 K/ps under 0.3 GPa, at Γ, with large-core PAW datasets, a cutoff of 300 eV, a smearing of 0.15 eV, steps of 7 fs and a loose convergence of the electrons. It then relaxed the atoms and the volume at 0 K, with its usual datasets. One cell's values scatter about the glass's. The load was chosen to bring six trial glasses near their measured densities when a learned potential cooled them. So fast a quench leaves more disorder than a real glass has, and the composition may really crystallise or unmix. The DFT code calculated the cells in r²SCAN+rVV10 at Γ, without spin. A cell counts as relaxed if no force is over 0.15 eV/Å. A learned potential proposes how the ions follow a strain or a field, and directions in which it slides are pinned. That can leave one cell's modulus a fifth too high. The moduli are Voigt's averages, an upper bound. Neighbours are counted within 0.4 Å of the sum of their covalent radii but not across four-membered rings, and their means are over the atoms. The mean bond length averages each kind of bond's median. The formation energy is from the elements' crystals, in the same build and at the same cutoff but on their own k-meshes, with no correction. The electrons' responses are plain r²SCAN's. ε∞ and the Born charges are by perturbation theory, on a shifted 2×2×2 mesh. The spectrum is the DFT code's, of independent electrons on a 2×2×2 mesh, with the empty bands raised by HSE06's shift. Tauc's line is fitted where α is 100,000 to 400,000 per cm. The index is at 1550 nm, from that spectrum alone. The index leaves out the defects' absorption, below the Tauc gap or under 0.25 eV in r²SCAN. From that cut up to the foot of the range of Tauc's fit, or to 0.2 eV above the cut if that is higher, ε₂ is capped by a curve of Tauc's form, (1 − cut/E)², which is scaled to meet the spectrum there, so that ε₂ falls to zero with no step. That shape is a choice. The cut, and the share of ε₂ that the cap keeps, are the whole glass's. A nearly gapless cell's index can be a fifth from the others'. In plain r²SCAN this cell's gap is 1.32 eV at Γ, but 1.20 eV on the spectrum's mesh, so a gap at Γ overstates its band gap.", "check_against_measurements": "None of these values has been checked against measurements.", "atoms_in_the_cell": {"S": 5, "Sb": 38, "Se": 57}, "density_g_per_cm3": 4.988, "youngs_modulus_gpa": null, "mean_coordination": 2.48, "mean_bond_length_angstrom": 2.61, "formation_energy_ev_per_atom": -0.178, "static_dielectric_constant": 22.593, "refractive_index": 3.099, "tauc_gap_ev": 1.559, "bulk_modulus_gpa": null, "shear_modulus_gpa": null, "electronic_dielectric_constant": 9.551, "hse06_gap_between_levels_at_gamma_ev": 1.686, "failures": [], "structure_relaxed_by_dft": {"cubic_cell_side_angstrom": 14.569, "positions_angstrom": {"S": [[10.817, 10.95, 8.305], [1.367, 1.193, 7.217], [8.522, 5.642, 11.084], [2.199, 13.069, 9.381], [13.379, 1.216, 13.116]], "Sb": [[10.968, 14.394, 3.2], [10.504, 1.367, 10.368], [6.227, 12.549, 4.904], [9.651, 4.993, 8.985], [8.755, 10.505, 7.058], [13.232, 7.57, 11.385], [7.357, 6.177, 1.172], [8.959, 2.685, 1.923], [3.145, 9.432, 5.406], [7.584, 11.504, 11.012], [4.391, 5.481, 4.68], [2.894, 3.116, 7.51], [7.312, 2.616, 12.171], [14.415, 5.877, 5.351], [13.648, 10.314, 14.072], [7.014, 8.474, 4.587], [12.399, 9.287, 7.371], [8.481, 1.56, 6.789], [5.94, 14.28, 14.11], [2.053, 3.645, 1.79], [5.962, 13.96, 8.534], [1.541, 9.786, 10.104], [10.269, 13.372, 14.148], [2.877, 9.174, 0.55], [11.123, 9.607, 3.888], [1.603, 0.847, 9.816], [14.453, 3.469, 12.9], [7.809, 10.383, 0.298], [1.271, 12.897, 7.113], [4.567, 6.504, 11.5], [5.08, 1.752, 4.333], [11.797, 13.242, 6.285], [0.772, 13.547, 13.77], [9.489, 7.84, 11.604], [2.453, 13.318, 2.629], [14.379, 7.153, 1.445], [13.436, 3.053, 7.623], [5.265, 7.668, 8.081]], "Se": [[6.038, 11.203, 13.13], [10.526, 8.082, 5.977], [8.335, 13.019, 7.894], [4.866, 11.644, 2.958], [13.148, 10.674, 5.201], [1.518, 2.277, 3.993], [11.019, 1.203, 7.079], [2.652, 0.469, 12.571], [12.821, 6.739, 3.465], [2.44, 2.868, 12.839], [1.345, 10.235, 7.434], [6.904, 0.089, 11.7], [5.619, 3.921, 2.899], [12.262, 8.278, 0.276], [7.212, 0.385, 3.963], [4.411, 13.746, 6.373], [13.256, 14.372, 4.403], [2.241, 5.894, 12.609], [14.086, 3.316, 4.782], [11.5, 12.351, 1.637], [0.943, 4.427, 8.614], [3.15, 6.375, 0.152], [11.321, 7.398, 9.599], [11.185, 1.448, 1.176], [1.986, 5.838, 3.295], [9.85, 10.805, 13.327], [2.987, 7.233, 6.837], [8.776, 7.306, 3.005], [3.999, 8.941, 10.686], [5.257, 11.842, 9.841], [0.543, 7.469, 9.595], [7.339, 7.935, 13.777], [3.967, 1.893, 9.538], [13.507, 13.179, 8.227], [11.747, 3.666, 9.99], [2.828, 12.236, 0.287], [1.216, 9.131, 13.132], [3.928, 0.854, 2.155], [9.844, 2.256, 12.72], [6.171, 2.322, 14.482], [12.206, 5.134, 6.672], [4.767, 5.264, 9.266], [8.085, 13.492, 0.954], [12.919, 0.375, 11.11], [0.906, 9.47, 2.216], [4.794, 7.726, 3.36], [9.339, 11.38, 4.612], [10.44, 3.29, 3.982], [14.139, 3.905, 0.894], [9.391, 4.781, 0.391], [0.451, 0.184, 1.37], [7.72, 9.026, 10.104], [12.918, 10.153, 11.514], [8.756, 3.837, 5.515], [5.218, 10.18, 6.627], [6.816, 6.437, 6.229], [8.008, 2.882, 9.062]]}}, "notes_on_the_results": {"why_null": "Values of youngs_modulus_gpa, bulk_modulus_gpa and shear_modulus_gpa that aren't known to be sound are left out."}, "run_times": ["melt and quench on a learned NEP in LAMMPS, and an anneal on PET-MAD-S 1.6, of which only 4 hot melts are used here, 6 runs (100 atoms): 806 to 1,089 s each on 4 vCPUs (AMD EPYC).", "r²SCAN+rVV10 dynamics in the DFT code, for one of a quench's four stages, 16 runs (100 atoms): 224 to 285 s each on one H100.", "r²SCAN+rVV10 relaxation, 4 runs (100 atoms): 141 to 199 s each on 8 vCPUs (AMD EPYC).", "r²SCAN optical spectrum and HSE06 levels in the DFT code, 4 runs (100 atoms): 205 to 445 s each on 16 vCPUs (Intel Xeon).", "r²SCAN+rVV10 elastic constants in the DFT code, with the ions' moves proposed by the learned potential PET-MAD-S 1.6, 4 runs (100 atoms): 188 to 621 s each on 16 vCPUs (AMD EPYC, Intel Xeon).", "r²SCAN response to a field in the DFT code, 4 runs (100 atoms): 22 to 25 s each on one H100.", "r²SCAN+rVV10 force constants in the DFT code, along moves proposed by the learned potential PET-MAD-S 1.6, 4 runs (100 atoms): 168 to 239 s each on 16 vCPUs (AMD EPYC, Intel Xeon)."]}